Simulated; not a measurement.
{"formula": "Ti3Al", "space_group": "P6_3/mmc", "property": "orbital make-up of the electronic states", "method": {"name": "r²SCAN, with Löwdin's projections of the states", "program": "our DFT code", "known_error": "In our tests on 61 crystals, our DFT code and VASP agreed within 0.05 eV on a centre and 1 point on a share nine times in ten, but another choice of orbitals often changes a share by 10 to 60% of itself, and typically moves a centre by 0.1 eV, or by 0.3 for an early metal's d and 0.7 for a metal's p."}, "notes": ["Our DFT code projects the states on free atoms' orbitals, made orthogonal by Löwdin's method, and our own script averages over energy, so counts and shares are approximate.", "A shell's centre is the mean energy of the middle 80% of its filled states, over all its element's atoms, and its marks are the means around their 10% and 90% points. Its count includes its share of the bonds, so a formally empty shell has one too.", "Energies are from the Fermi level, and states are counted down to −17 eV. A shell may have gaps between its marks, so its centre is a mean and needn't be a level. Weight in a distant band can pull a mark far out, and the centre too.", "Densities of states are of both spins, and are converged to about 5%, except beside narrow peaks and in dips. Those at the Fermi level are averaged over about 0.1 eV, so beside a steep edge they take in its tail.", "The rest of the states lies in shells that aren't named, such as most elements' outer s, or in no orbital, as between the atoms. Most metals' empty p shells aren't projected on, so their neighbours' counts and shares take in part of that weight."], "caution": "The crystal's structure or ground state is in some doubt; see the notes after the results.", "structure": {"cell": {"a": 5.747, "c": 4.631}, "sites": [["Ti", "6h", 0.8298, 0.6596, 0.25], ["Al", "2c", "1/3", "2/3", 0.25]], "relaxed_in": "r²SCAN", "starting_structure": "a calculated one from the Materials Project"}, "values": {"filled_shells": {"Ti 3d": {"electrons_per_atom": 2.9, "centre_eV": -1.16, "lower_mark_eV": -3.0, "upper_mark_eV": -0.2}, "Al 3p": {"electrons_per_atom": 2.6, "centre_eV": -2.34, "lower_mark_eV": -4.3, "upper_mark_eV": -0.9}}, "states_at_the_fermi_level_per_eV_per_atom": 0.53, "mean_states_per_eV_per_atom_in_ranges_from_the_fermi_level": {"−1.5 to 0 eV": 1.1, "−0.3 to 0 eV": 1.35, "0 to 0.3 eV": 0.33, "0 to 1.5 eV": 1.04}, "shares_at_the_fermi_level_percent": {"Ti 3d": 88, "Al 3p": 5, "the rest": 7}, "states_at_the_fermi_level_per_eV_per_atom_of_its_element": {"Ti 3d": 0.62, "Al 3p": 0.11}}, "ground_state": {"method": "r²SCAN", "program": "our DFT code", "energy_above_hull_meV_per_atom": 0, "magnetic_order": "none"}, "notes_on_the_results": {"notes": ["Within 1.5 eV of the Fermi level the density of states, per eV and atom and averaged over about 0.1 eV, is highest (1.99) at +0.90 eV. It stays above half of that from +0.38 to +1.08 eV. Within 1.5 eV of the Fermi level it is lowest (0.31) at +0.15 eV.", "The remaining notes are on the crystal's structure and ground state.", "Learned potentials relaxed some other structures of this formula and put them higher, and DFT didn't calculate them, so one may still be lower."]}, "run_times": {"this_property": ["Our DFT code, r²SCAN single point with density of states (8 atoms, 392 k-points, 2,366-point k-mesh for the density of states): 19 s on 4 vCPUs (AMD EPYC)."]}}